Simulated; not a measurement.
{"formula": "PbI2", "space_group": "R-3m", "property": "lattice thermal conductivity", "of": {"temperature_K": 300}, "method": {"name": "the phonons' Boltzmann equation with three-phonon, four-phonon and isotope scattering, and wave-like tunnelling between branches, on forces from r²SCAN+rVV10", "program": "The DFT code, phono3py 4.13 and FourPhonon 1.3, with our own scripts for the force constants", "known_error": "In our test of r²SCAN+rVV10 near 300 K on 14 crystals of layers or chains, and none of molecules, it was typically a factor of 1.4 from the measured value, and mostly too high."}, "notes": ["The conductivity is a mean over directions, for the perfect lattice as it is at 0 K, whether or not that survives to this temperature.", "The force constants were fitted to the forces in 96 randomly displaced supercells, with Born charges found by perturbation theory with r²SCAN.", "Across weak bonds the value is the least sure: in three layered crystals, other random supercells moved it by 11 to 24%, and the ratio of the best direction to the worst by up to 37%.", "The strongest bonds set the cubic forces' share, which says little of a loosely held atom.", "The carriers' medians are weighted by the heat that each mode carries, and that of the free path needn't be the product of the other two. These medians follow whichever modes still carry the heat, so more scattering can raise them.", "The carriers' speed along a direction is only its part that way, and the figures that name no direction are of the mean.", "Branches are counted from the lowest at each wavevector.", "The phonons' mesh has 5,415 wavevectors, and a listed mode's share of the heat is that of all its equivalent wavevectors together. The modes nearest Γ also stand for the longer waves that the mesh misses, so their shares, and those of the lowest frequencies, depend on the mesh. The four-phonon rates are sampled at random, so the lifetime and share of a mode that is scattered mostly that way can be far off.", "Tunnelling between branches is in the conductivity, and is left out of the shares of the heat and of the medians.", "Wavevectors q are in the reciprocal axes of the conventional cell.", "The vibrations are calculated without spin–orbit coupling, which can shift them with such heavy atoms.", "The remaining notes are on the crystal's structure and ground state.", "Without spin–orbit coupling, the gap in r²SCAN+rVV10 of a halide of Tl or Pb is typically about 10% too narrow.", "With spin–orbit coupling a gap in r²SCAN+rVV10 is usually too narrow, so it needn't be nearer the real one than the gap without."], "caution": "Some of these results are doubtful; see the notes after them.", "values": {"conductivity_W_per_m_K": 0.83, "conductivity_by_axis_W_per_m_K": {"a": 1.0, "b": 1.0, "c": 0.5}, "isotopically_pure_conductivity_W_per_m_K": 0.83, "conductivity_in_100_nm_grains_W_per_m_K": 0.65, "conductivity_by_axis_within_one_100_nm_grain_W_per_m_K": {"a": 0.79, "b": 0.79, "c": 0.36}, "frequency_below_which_heat_is_carried_in_100_nm_grains_cm-1": {"50%": 25, "90%": 89}, "percent_of_heat_by_the_lowest_three_branches_in_100_nm_grains": 79, "lattice_thermal_diffusivity_mm2_per_s": 0.87, "isochoric_heat_capacity_MJ_per_m3_K": 0.96, "heat_carriers": {"median_free_path_nm": 14, "median_speed_km_per_s": 1.0, "median_lifetime_ps": 12, "percent_of_heat_capacity_that_carries_half_the_heat": 2.4}, "heat_carriers_along_the_best_direction": {"median_speed_km_per_s": 0.86, "median_lifetime_ps": 11, "percent_of_heat_capacity_that_carries_half_the_heat": 1.7}, "heat_carriers_along_the_worst_direction": {"median_speed_km_per_s": 0.75, "median_lifetime_ps": 20, "percent_of_heat_capacity_that_carries_half_the_heat": 0.52}, "frequency_below_which_heat_is_carried_cm-1": {"50%": 22, "90%": 84}, "percent_of_heat_by_frequency_cm-1": {"0 to 10": 22, "10 to 20": 24, "20 to 30": 21, "30 to 40": 13, "40 to 50": 3, "50 to 60": 0, "60 to 70": 2, "70 to 80": 3, "80 to 90": 5, "90 to 100": 4, "over 100": 4}, "percent_of_heat_by_branch": {"1": 18, "2": 33, "3": 32, "4": 0, "5": 3, "6": 0, "7 to 9": 13}, "modes_that_carry_the_most_heat": [{"branch": 3, "at": "q = (1/19, 0, 0)", "equivalent_wavevectors": 6, "frequency_cm-1": 9, "speed_km_per_s": 2.0, "lifetime_ps": 100, "percent_of_heat": 3.8}, {"branch": 2, "at": "q = (1/19, 0, 0)", "equivalent_wavevectors": 6, "frequency_cm-1": 5, "speed_km_per_s": 1.1, "lifetime_ps": 260, "percent_of_heat": 2.7}, {"branch": 3, "at": "q = (0, 0, 1/5)", "equivalent_wavevectors": 2, "frequency_cm-1": 6, "speed_km_per_s": 1.8, "lifetime_ps": 340, "percent_of_heat": 2.4}, {"branch": 3, "at": "q = (0, 1/19, 1/5)", "equivalent_wavevectors": 6, "frequency_cm-1": 11, "speed_km_per_s": 1.9, "lifetime_ps": 50, "percent_of_heat": 1.4}, {"branch": 2, "at": "q = (1/19, 0, 1/5)", "equivalent_wavevectors": 6, "frequency_cm-1": 6, "speed_km_per_s": 1.0, "lifetime_ps": 170, "percent_of_heat": 1.3}, {"branch": 1, "at": "q = (1/19, 0, 1/5)", "equivalent_wavevectors": 6, "frequency_cm-1": 6, "speed_km_per_s": 1.0, "lifetime_ps": 160, "percent_of_heat": 1.2}, {"branch": 3, "at": "q = (1/19, 0, 1/5)", "equivalent_wavevectors": 6, "frequency_cm-1": 10, "speed_km_per_s": 1.9, "lifetime_ps": 47, "percent_of_heat": 1.2}, {"branch": 1, "at": "q = (1/19, 0, 0)", "equivalent_wavevectors": 6, "frequency_cm-1": 4, "speed_km_per_s": 1.0, "lifetime_ps": 120, "percent_of_heat": 1.1}], "heat_capacity_weighted_anharmonic_linewidth_percent_of_frequency": 4.4, "that_linewidth_without_four_phonon_scattering_percent": 2.9, "cubic_forces_at_classical_thermal_displacements_percent_of_harmonic": 29, "four_phonon_percent_of_heat_carrying_phonons_scattering": 24, "tunnelling_percent_of_conductivity": 5}, "structure": {"cell": {"a": 4.561, "c": 21.282}, "sites": [["Pb", "3a", 0, 0, 0], ["I", "6c", 0, 0, 0.245]], "relaxed_in": "r²SCAN+rVV10", "starting_structure": "a measured one from the Crystallography Open Database"}, "ground_state": {"method": "r²SCAN+rVV10", "program": "dft", "energy_above_hull_meV_per_atom": 0, "magnetic_order": "none"}, "notes_on_the_results": {"notes": ["The conductivity would be 35% higher without four-phonon scattering, and 4% lower in the relaxation-time approximation.", "Our own correction for the longest sound waves, which phono3py's mesh samples poorly, gives 7% of the conductivity.", "The grains' walls are taken to scatter every phonon. The conductivity in grains includes 0.04 W/(m K) of tunnelling, which was calculated again with the walls' scattering added to the modes' widths. The values by axis within one grain include tunnelling.", "Tunnelling isn't calculated again for the mean values without four-phonon scattering and with one isotope of each element, but is held at 0.04 W/(m K).", "By the fitted force constants, the lowest optical mode at Γ is 60 cm⁻¹, moving the atoms mostly perpendicular to c, with 55% of its kinetic energy on Pb and 45% on I; and the lowest mode of the waves that double the cell, at q = (0, 0, 3/2), is 15 cm⁻¹, moving the atoms mostly perpendicular to c, with 51% of its kinetic energy on Pb and 49% on I. Under 40 cm⁻¹ the fit can be off by tens of cm⁻¹, and can hide a weak instability. A mode can be low because its atoms are heavy, so these shares needn't show which atom is held most loosely.", "At 300 K its phonons are strongly damped. Heat then also shifts their frequencies, which is left out, and can change the value by a third or more.", "A separate calculation of its harmonic spectrum, by frozen waves, found no imaginary mode at its own wavevectors."]}, "run_times": {"this_property": ["Drawing of randomly displaced supercells: 1 s on 4 vCPUs (Intel Xeon).", "r²SCAN+rVV10 single point, 94 runs: from 10 s (24 atoms, 2 k-points) to 28 s (30 atoms, 4 k-points) on 4 vCPUs (AMD EPYC), summing to 29 min.", "r²SCAN+rVV10 single point, 6 runs: from 9 s (30 atoms, 6 k-points) to 13 s (30 atoms, 2×2×2 k-mesh) on 16 vCPUs (AMD EPYC), summing to 63 s.", "r²SCAN DFPT permittivity and Born charges with their ground state (3 atoms, 108 k-points, further k-points of its own for the field's response): 24 s on 4 vCPUs (AMD EPYC).", "phono3py and FourPhonon, phonon Boltzmann transport with three-phonon scattering and randomly sampled four-phonon processes, after a fit of force constants to given forces (3 atoms, 5,415 three-phonon q-points): 3.7 min on 16 vCPUs (AMD EPYC).", "Together these used 3.2 vCPU-hours."]}}